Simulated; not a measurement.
{"step": "HI* → H* + I*", "covered_by": "Si*, 15 in the cell, or 9.8 a nm²", "face": "NbSi₂(10-12)", "about": "Part of a network of reactions for the thermal atomic layer deposition of NbSi2 on itself. The slab was cut from the crystal at rev-vdW-DF2's lattice (a = 4.810, c = 6.607 Å), and is 7.6 Å thick, with its lowest 52% of atoms held and Si outermost. In rev-vdW-DF2 it had the lowest surface energy, by only 1 to 3%, of 24 endings of 6 low-index faces that aren't polar, each in its smallest cell, at chemical potentials midway between those of the film's equilibria with its two neighbouring solids. In rev-vdW-DF2's tests of this slab with Cl, CO and an adatom, a finer k-mesh than the energies' moved an energy of adsorption by up to 0.006 eV (0.5%), a wider cell (where the site was the same) by 0.01 eV (1.0%), and more held layers by 0.03 eV (2.5%), where the percentages are of those energies' mean size.", "method": "Plane-wave PAW DFT in our DFT code. rev-vdW-DF2 made the structures and vibrations, from starts that learned potentials proposed, and r²SCAN+rVV10, optB88-vdW and RPBE are single points on those structures. optB88-vdW is close kin to rev-vdW-DF2, so their agreement shows little. RPBE has no dispersion, so it binds large fragments too weakly, to the slab and to each other. A star marks what is adsorbed. Energies are electronic, with no zero-point energy unless they say so. PET-MAD ran with D3 dispersion. The slab is Nb27Si60, with its lowest 45 atoms held, in a cell of 1.53 nm² by 25 Å, with a dipole correction. Its k-mesh is 2×2 shifted for structures and 3×3 shifted for energies, which are extrapolated from a Gaussian smearing of 0.2 eV. Each energy had a search for lower electronic states. rev-vdW-DF2's also tested for a magnet, and the other methods have spin only where it found one. In a bond or a structure the slab's atoms are marked (s) and the layer's (l), and z is from the slab's highest atom under the layer alone. Atoms count as bonded within 1.22 times the sum of their covalent radii plus 0.1 Å, and hollows of different stacking aren't told apart. Wavenumbers are with the slab held still, so by the reduced mass the stretch of a bond to one of its atoms is too low, by up to about half where that atom is much the lighter. The layer is held still too, so the stretch of a heavy atom's bond to one of its light atoms can be several times too low. The layer serves as the surface. Its atoms stay near their places in the lowest arrangement found in which all touch the slab, and none of the slab's moves by over about 1.8 Å. Each energy is taken against that layer alone. Whatever the equation names is added to the whole layer. Whether such a layer would form, or last at a process's temperature, isn't tested here. Each reactant and product is at its lowest found, in a cell of its own with the whole layer.", "the_layer_alone_in_rev-vdW-DF2": {"copies_by_their_bonds": {"Si to 1 Nb and 1 Si": 6, "Si to 1 Nb and 2 Si": 4, "Si to 2 Nb and 3 Si": 2, "Si to 2 Nb and 1 Si": 1, "Si to 2 Nb and 2 Si": 1, "Si to 1 Nb and 3 Si": 1}, "contacts_of_bonding_length_between_copies": {"Si–Si": 16}, "it_rebuilds_the_face": "It moves atoms of the slab by up to about 0.8 Å."}, "search": "The learned potential PET-MAD began 18 scans and 40 guesses with the bonds half made, and refined the lowest. DFT tried 4 of its lowest paths, and a lower one may exist. Moves between sites are taken to be faster than the step.", "known_errors": ["Against 15 barriers of small molecules on Ru, Rh, Ir and NiAl, derived from measurements (three are those of functionals that match molecular beams, one of them RPBE), the mean absolute error was 0.41 eV (46% of the mean size) in rev-vdW-DF2, 0.50 (55%) in r²SCAN+rVV10, 0.35 (39%) in optB88-vdW and 0.16 (18%) in RPBE. On average rev-vdW-DF2 put the 7 from the gas 0.56 eV (77%) too low, the 5 splittings on the surface 0.29 eV (31%) too low and the 3 recombinations 0.28 eV (22%) too high. In rev-vdW-DF2, 29 differences between them of over 0.2 eV (0.87 on average) were 58% off, and 86% had the right sign. So rev-vdW-DF2 missed our pass mark (0.2 eV and 25%, with differences under 50% off and 85% right in sign). RPBE met it. Trends between faces are barely tested. No measured case had a halogen, a precursor or a large ligand, or was on Mo or a silicide.", "That check is of clean faces. Among spectators only two values were checked, water's binding among O on Ru and CO's barrier to burning among O on Rh (with 0.44 of a layer, against the measured 0.5), and the mean absolute error was 0.18 eV (20% of the mean size) in rev-vdW-DF2, 0.33 (37%) in r²SCAN+rVV10, 0.18 (21%) in optB88-vdW and 0.27 (30%) in RPBE. These are too few for a pass.", "A lower arrangement may exist. A fragment that is no step's reactant has seldom had such a start.", "Of 161 random states and tops on covered faces, a search twice as long from another seed found one lower by over 0.1 eV for 29 (18%), by 1.12 eV at most, and only a higher one for 25. It found one for 1 of the 2 that had none.", "In 14 random cases with no spin in the narrower cells, VASP's r²SCAN+rVV10 gave the saddles' heights over their two ends within 0.008 eV of this program's on average (1.0% of their mean size), and 0.04 eV at worst."], "outcome": "On the lowest proposed path DFT found no saddle, and its start relaxed straight to the products. The top is no stationary point: DFT relaxed it with its reacting coordinates held where PET-MAD's path was highest, and with springs on any other bond within the adsorbate that was about to part.", "top_above_the_reactants_eV": {"covered": {"rev-vdW-DF2": -0.07, "r²SCAN+rVV10": -0.09, "optB88-vdW": -0.06, "RPBE": -0.15, "range": "0.09 eV, of values near zero (0.03 eV without RPBE)"}, "clean": {"rev-vdW-DF2": 0.11, "r²SCAN+rVV10": -0.03, "optB88-vdW": 0.1, "RPBE": 0.17}}, "top_above_the_free_molecule_eV": {"covered": {"rev-vdW-DF2": -0.41, "r²SCAN+rVV10": -0.43, "optB88-vdW": -0.45, "RPBE": 0.0, "range": "0.45 eV, 140% of their mean size (0.04 eV without RPBE)", "signs": "too near zero to tell"}, "clean": {"rev-vdW-DF2": -0.27, "r²SCAN+rVV10": -0.42, "optB88-vdW": -0.27, "RPBE": 0.26}}, "top_above_the_products_eV": {"covered": {"rev-vdW-DF2": 1.54, "r²SCAN+rVV10": 1.81, "optB88-vdW": 1.57, "RPBE": 1.32, "range": "0.49 eV, 31% of their mean size (0.27 eV without RPBE)"}, "clean": {"rev-vdW-DF2": 1.87, "r²SCAN+rVV10": 1.92, "optB88-vdW": 1.84, "RPBE": 1.8}}, "reaction_energy_eV": {"covered": {"rev-vdW-DF2": -1.62, "r²SCAN+rVV10": -1.89, "optB88-vdW": -1.63, "RPBE": -1.47, "range": "0.42 eV, 25% of their mean size (0.27 eV without RPBE)", "signs": "agree"}, "clean": {"rev-vdW-DF2": -1.76, "r²SCAN+rVV10": -1.95, "optB88-vdW": -1.74, "RPBE": -1.63}}, "rates": {"about": "By transition-state theory, at kT/h over the highest in free energy of the top and the two sides, with no tunnelling, diffusion or count of equivalent paths. Where two fragments meet, a constant is per site, and is to be multiplied by both coverages. The adsorbate's atoms vibrate harmonically on a rigid slab, with imaginary modes and those under 50 cm⁻¹ raised to that, which understates the entropy of what is loosely bound. They leave out the layer's own vibrations and the entropy of its arrangements.", "°C": [200, 300, 400], "forward": {"rev-vdW-DF2_zero_point_change_to_the_top_eV": -0.05, "rev-vdW-DF2_prefactor_over_the_top_at_300_°C_per_s": "4.7e+11", "log10_rate_constant_per_s": {"rev-vdW-DF2": [13.0, 12.8, 12.6], "r²SCAN+rVV10": [13.0, 12.9, 12.7], "optB88-vdW": [12.9, 12.7, 12.5], "RPBE": [13.0, 13.1, 13.1], "range": [0.1, 0.4, 0.6], "range_without_RPBE": [0.1, 0.2, 0.2]}}, "backward": {"rev-vdW-DF2_zero_point_change_to_the_top_eV": -0.09, "rev-vdW-DF2_prefactor_over_the_top_at_300_°C_per_s": "2.9e+12", "log10_rate_constant_per_s": {"rev-vdW-DF2": [-3.1, -0.3, 1.6], "r²SCAN+rVV10": [-6.0, -2.6, -0.3], "optB88-vdW": [-3.3, -0.5, 1.4], "RPBE": [-1.5, 1.3, 3.3], "range": [4.5, 3.9, 3.6], "range_without_RPBE": [2.9, 2.3, 1.9]}}, "from_the_gas": {"about": "Of an ideal gas that is trapped at every collision, and then either leaves or takes this step, on 15 sites a nm².", "collisions_per_site_and_s_at_10_Pa": [7100.0, 6500.0, 6000.0], "log10_chance_per_collision": {"rev-vdW-DF2": [0.0, -0.1, -0.2], "r²SCAN+rVV10": [0.0, 0.0, -0.1], "optB88-vdW": [0.0, 0.0, -0.1], "RPBE": [-3.6, -3.1, -2.7], "range": [3.6, 3.1, 2.6], "range_without_RPBE": [0.0, 0.1, 0.1]}}}, "in_rev-vdW-DF2": {"apart": {"HI*": "no bond to the slab", "H*": "H to 1 Si", "I*": "I to 1 Si"}, "along_the_path": {"top": {"eV_against_the_top_on_the_structures_mesh": 0.0, "parting_I1–H2_Å": 1.85, "bonded": "H to 1 Si"}, "after": {"eV_against_the_top_on_the_structures_mesh": -0.87, "parting_I1–H2_Å": 4.63, "bonded": "I to 1 Si; H to 1 Si"}}, "at_the_top": {"bonds_to_the_slab_Å": {"H2–Si(l)": [1.84]}, "own_bonds_Å": {"I1–H2": 1.85}, "bader_charge_e": -0.29, "bader_charges_e": {"I1": -0.24, "H2": -0.05}, "work_function_eV": {"the_layer_alone": 4.77, "with_it": 5.02}, "wavenumbers_cm-1": "10i 6 71 522 577 635", "structure_Å": "I1 0.00 0.00 3.82; H2 -1.62 0.23 2.97; Si(l) -3.04 0.66 1.88"}}, "notes": ["HI* is bound differently on the clean face (I to 1 Nb), so the two faces' values are of unlike states.", "Where a top lies below the reactants or the products, the barrier is only the rise to the higher of those.", "In RPBE the reactant lies above the free molecule at this structure, so barriers and rates from that state mean little there."], "doubts": ["Some of these results are doubtful; see the notes after them."], "notes_on_the_results": {"doubts": ["In rev-vdW-DF2 2 of 5 starts of HI* didn't stay as they were. The lowest of those became H* + I*, 0.94 eV below the given state, which may be short-lived.", "The clean face's top moves an atom of the slab by 0.95 Å, so it doesn't simply lie on the face as that was cut.", "Another path has a saddle in rev-vdW-DF2, at +0.19 eV from this top."]}, "run_times": ["a search for a fragment's layers with the learned potential PET-MAD (120 atoms): 4,608 s on 16 vCPUs (AMD EPYC).", "anneals by molecular dynamics, and relaxations with a learned potential, and not DFT (102 atoms): 87 s on one shared H100.", "relaxations with a learned potential, and not DFT (102 atoms): 1 s on one shared H100.", "rev-vdW-DF2 relaxation of a slab in our DFT code, 4 runs (102 atoms): 68 to 130 s each on 16 vCPUs (AMD EPYC).", "rev-vdW-DF2 single point on a slab in our DFT code, with a search for lower electronic states, 3 runs (102 to 104 atoms): 35 to 423 s each on 16 vCPUs (AMD EPYC, Intel Xeon).", "a search for a fragment's poses with the learned potential PET-MAD (104 atoms): 222 s on 16 vCPUs (Intel Xeon).", "a search for a step's saddles with the learned potential PET-MAD (104 atoms): 1,443 s on 16 vCPUs (Intel Xeon).", "rev-vdW-DF2 search for a saddle and its ends in our DFT code, with the learned potential PET-MAD choosing the steps (104 atoms): 3,254 s on 16 vCPUs (Intel Xeon).", "r²SCAN+rVV10 single point on a slab in our DFT code, with a search for lower electronic states, 2 runs (102 to 104 atoms): 137 s each on 16 vCPUs (AMD EPYC).", "optB88-vdW single point on a slab in our DFT code, with a search for lower electronic states, 2 runs (102 to 104 atoms): 40 to 91 s each on 16 vCPUs (AMD EPYC).", "RPBE single point on a slab in our DFT code, with a search for lower electronic states, 2 runs (102 to 104 atoms): 26 to 37 s each on 16 vCPUs (AMD EPYC).", "rev-vdW-DF2 force constants of an adsorbate by finite differences in our DFT code (104 atoms): 239 s on 16 vCPUs (Intel Xeon)."]}